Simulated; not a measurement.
{"title": "On bare monoclinic ZrO₂(-111), HfCl₄ converts the oxide: one Zr atom leaves with Cl ligands, and the rest of the reagent stays", "sort": "conversion", "process": "A model of a step in thermal atomic layer etching. Materials and reagents are varied systematically, so this pair needn't be a known or workable etch.", "surface": "bare monoclinic ZrO₂(-111). The reacting atom is one of the top Zr atoms, chosen for its low coordination. It starts with 6 O as neighbours.", "notation": "Each energy is that of its equation's right side less the left, so it's negative where energy is released. What isn't in square brackets is a gas.", "series": [{"series": "On oxides, HfCl₄ converts the oxide: a metal atom leaves with Cl ligands, and the rest of the reagent stays", "what_changes": "the surface", "here": "bare monoclinic ZrO₂(-111)"}, {"series": "On bare monoclinic ZrO₂(-111), a reagent converts the oxide: one Zr atom leaves with Cl ligands, and the rest of the reagent stays", "what_changes": "the reagent", "here": "HfCl₄"}, {"series": "On bare monoclinic ZrO₂(-111), MCl₄ converts the oxide: one Zr atom leaves with Cl ligands, and the rest of the reagent stays", "what_changes": "the central atom M", "here": "Hf"}], "method": {"slab": "The slab was cut from the bulk crystal, with 3 trilayers, of which the lowest is held. Its back is bare and relaxed. For this record DFT relaxed all but the 36 held atoms of the slab's 108 (Zr₃₆O₇₂), in a periodic cell of 11.97 by 12.18 Å at 114° (1.33 nm²) that is 27.5 Å high.", "dft": "Plane-wave PAW DFT in our DFT code, with a cutoff of 570 eV (around which the plane waves fade out), the Γ point alone, Gaussian smearing of 0.02 eV and a dipole correction. Each gas is one molecule in a box, at the same cutoff. Structures were converged on r²SCAN+rVV10's own forces, to 0.03 eV/Å unless a doubt says otherwise, by our optimiser, in which a learned potential only chooses the next point. Each energy is then a single point with a search for lower electronic states, magnetic ones included. The values in HSE06-D3(BJ), rev-vdW-DF2, RPBE and ωB97M-V are such single points on r²SCAN+rVV10's structures, and not those methods' own minima or saddles. RPBE has no dispersion term, so can put a state that dispersion binds, as it does a large adsorbed molecule, far too high.", "search": "Each changed surface was searched with the potential PET-MAD-S 1.6, learned from r²SCAN without spin, with D3(BJ) added, in 432 relaxations from random starts, short hot dynamics, ligands placed anew and hops of anions. Only forms in which every ligand is whole and bonded to some metal atom or the new centre, and no other metal atom has moved by over 1.6 Å, were counted. Those counts include a deeper search, from new starts and with more moves of anions, for the surface with 1 Hf in place of its Zr atom. Molecules' shapes and spins were searched with the learned potential OrbMol-v2. DFT relaxed the lowest one or few of each, and its own lowest is given. A lower form may exist."}, "known_errors": ["This sort of step hasn't been checked against measurements on surfaces.", "A search with twice the effort and another seed led DFT to a form of one of the changed surfaces over 0.1 eV lower in 11 of 46 repeated cases (by up to 1.33 eV). Those repeats were made without any deeper search. On halides, slabs with 1.5 to 2.1 times the atoms changed 12 cases' energies by 0.076 eV on average (2.1% of their mean size), and by at most 0.22. VASP, on the same structures and where it found the same total moments, changed 26 cases' energies by 0.035 eV on average (1.3% of their mean size), and by at most 0.18. A finer k-mesh changed 24 cases' energies by 0.007 eV on average (0.2% of their mean size), and by at most 0.08.", "With two or more ligands on the atom, one search alone can miss a far lower form. ", "Molecules and crystals passed our check of the changes between like cases, against measured or tabulated enthalpies, which include the vibrations that these energies lack. r²SCAN+rVV10's mean errors, with their shares of the enthalpies' mean size, were 0.17 eV (5%) for 19 sublimations of halides, 0.10 eV (9%) for 13 gaseous dimers and adducts, 0.31 eV (33%) for 9 gas reactions that each exchange two to four F for Cl (half of it from InF₃ alone) and 0.33 eV (35%) for 4 reactions that form gaseous acetylacetonates. In the first two groups its values mostly lie above the enthalpies. On r²SCAN+rVV10's structures the four shares were 4, 8, 50 and 52% in HSE06-D3(BJ); 11, 10, 39 and 46% in rev-vdW-DF2; 43, 42, 41 and 53% in RPBE; 4, 5, 35 and 24% in ωB97M-V.", "Energies are electronic ones, extrapolated to no smearing, with no zero-point, thermal or entropy terms and no spin–orbit coupling. They hold for this slab and coverage, and the slab's size wasn't varied for this case.", "These are differences between minima. No barrier was calculated, nor any decomposition of the ligands, and each gas is the one written molecule, though some would condense or form larger ones.", "A conversion counts from the free reagent and the bare surface, so it includes the binding of all that stays. The merely adsorbed reagent may lie far lower, so a negative value doesn't show that the oxide is etched."], "values": [{"quantity": "energy of the conversion", "definition": "[the starting surface] + HfCl₄ → [the surface with 1 Hf in place of its Zr atom] + ZrCl₄", "eV": {"r²SCAN+rVV10": -0.02, "HSE06-D3(BJ)": 0.06, "rev-vdW-DF2": 0.01, "RPBE": -0.01, "ωB97M-V": 0.03}, "agreement": "The 4 methods with dispersion lie on both sides of zero, and span 0.08 eV."}], "states": {"about": "All of these are r²SCAN+rVV10's, unless a key names another method. An atom's number is its place in the cell, and a bonded neighbour is any atom within about 1.3 times the sum of the covalent radii. A slab's gap and edges are those of the whole thin slab at its k-points, surface states and underside included, so they aren't the material's own. Where a molecule has no bound empty level, its LUMO is a state of its box. The dipole is the whole cell's, and is positive where its positive end is on top. Numbers differ from state to state. Positions are those of the reacting atom, its ligands and their bonded neighbours, or of the atoms around a vacancy, with the vacuum along +z.", "each": [{"state": "the starting surface", "formula": "Zr₃₆O₇₂", "bonded_neighbours_Å": {"Zr99": "O106 1.98, O75 2.00, O96 2.13, O78 2.26, O105 2.27, O102 2.28"}, "bonds_that_tie_it_to_the_surface_Å": {"Zr99": [1.98, 2.0, 2.13, 2.26, 2.27, 2.28]}, "bader_charges_e": {"Zr99": 2.65}, "gap_eV": {"r²SCAN+rVV10": 4.17, "HSE06-D3(BJ)": 5.26}, "band_edges_from_the_vacuum_eV": {"r²SCAN+rVV10": {"highest_filled": -6.88, "lowest_empty": -2.71}, "HSE06-D3(BJ)": {"highest_filled": -7.57, "lowest_empty": -2.31}}, "dipole_e_Å": 0.0, "positions_Å": "O75 -0.26 2.79 12.31; O78 -3.07 3.64 12.66; O96 0.11 5.24 13.88; Zr99 -1.19 3.55 13.91; O102 -2.42 1.66 14.27; O105 -2.34 5.45 14.36; O106 0.34 2.67 14.81"}, {"state": "HfCl₄", "formula": "HfCl₄", "bonded_neighbours_Å": {"Hf1": "Cl5 2.30, Cl4 2.30, Cl2 2.30, Cl3 2.30"}, "bader_charges_e": {"Hf1": 2.39, "Cl5": -0.6}}, {"state": "the surface with 1 Hf in place of its Zr atom", "formula": "HfZr₃₅O₇₂", "bonded_neighbours_Å": {"Hf108": "O105 1.98, O75 1.98, O96 2.11, O78 2.23, O101 2.25, O104 2.25"}, "bonds_that_tie_it_to_the_surface_Å": {"Hf108": [1.98, 1.98, 2.11, 2.23, 2.25, 2.25]}, "bader_charges_e": {"Hf108": 2.69}, "gap_eV": {"r²SCAN+rVV10": 4.15, "HSE06-D3(BJ)": 5.24}, "band_edges_from_the_vacuum_eV": {"r²SCAN+rVV10": {"highest_filled": -6.87, "lowest_empty": -2.72}, "HSE06-D3(BJ)": {"highest_filled": -7.56, "lowest_empty": -2.32}}, "dipole_e_Å": -0.01, "positions_Å": "O75 -0.27 2.80 12.31; O78 -3.06 3.64 12.65; O96 0.10 5.22 13.85; O101 -2.40 1.69 14.26; O104 -2.34 5.43 14.36; O105 0.32 2.67 14.80; Hf108 -1.20 3.55 13.88"}, {"state": "ZrCl₄", "formula": "ZrCl₄", "bonded_neighbours_Å": {"Zr1": "Cl5 2.32, Cl2 2.32, Cl4 2.32, Cl3 2.32"}, "bader_charges_e": {"Zr1": 2.35, "Cl2": -0.59, "Cl3": -0.59, "Cl4": -0.59, "Cl5": -0.59}, "homo_lumo_gap_eV": {"r²SCAN+rVV10": 5.3, "HSE06-D3(BJ)": 6.2}, "positions_Å": "Zr1 7.98 7.99 7.93; Cl2 9.73 6.72 7.08; Cl3 6.27 6.58 8.64; Cl4 8.74 9.26 9.72; Cl5 7.17 9.41 6.27"}]}, "run_times": ["r²SCAN+rVV10 relaxation in our DFT code, with the learned potential PET-MAD choosing the steps, 2 runs (108 atoms): 32 to 88 s each on 16 vCPUs (AMD EPYC, Intel Xeon).", "r²SCAN+rVV10 single point in our DFT code, with a search for lower electronic states, 2 runs (108 atoms): 66 to 152 s each on 16 vCPUs (AMD EPYC, Intel Xeon).", "search for low forms with the learned potential PET-MAD and D3(BJ), 3 runs (108 to 111 atoms): 1,386 to 4,328 s each on 16 vCPUs (AMD EPYC, Intel Xeon).", "search for low forms with the learned potential PET-MAD and D3(BJ), 2 runs (108 to 111 atoms): 1,792 to 2,085 s each on 32 vCPUs (AMD EPYC, Intel Xeon).", "rev-vdW-DF2 single point in our DFT code, with a search for lower electronic states, 2 runs (108 atoms): 32 to 119 s each on 16 vCPUs (AMD EPYC, Intel Xeon).", "RPBE single point in our DFT code, with a search for lower electronic states, 2 runs (108 atoms): 24 to 51 s each on 16 vCPUs (AMD EPYC, Intel Xeon).", "HSE06-D3(BJ) single point in our DFT code, with a search for lower electronic states (108 atoms): 20 s on one H200.", "ωB97M-V single point in our DFT code, with a search for lower electronic states (108 atoms): 36 s on one H200.", "search for a molecule's low forms with the learned potential OrbMol-v2, 2 runs (5 atoms): 9 to 11 s each on 8 vCPUs (Intel Xeon).", "r²SCAN+rVV10 relaxation of a molecule in our DFT code, with the learned potential OrbMol-v2 choosing the steps, 2 runs (5 atoms): 17 s each on 16 vCPUs (AMD EPYC).", "r²SCAN+rVV10 single point of a molecule in our DFT code, with a search for lower electronic states, 2 runs (5 atoms): 36 to 41 s each on 8 vCPUs (AMD EPYC).", "rev-vdW-DF2 single point of a molecule in our DFT code, with a search for lower electronic states, 2 runs (5 atoms): 20 to 23 s each on 8 vCPUs (AMD EPYC).", "RPBE single point of a molecule in our DFT code, with a search for lower electronic states, 2 runs (5 atoms): 10 to 12 s each on 8 vCPUs (AMD EPYC).", "HSE06-D3(BJ) single point of a molecule in our DFT code, with a search for lower electronic states (5 atoms): 12 s on one H100.", "ωB97M-V single point of a molecule in our DFT code, with a search for lower electronic states (5 atoms): 16 s on one H200.", "HSE06-D3(BJ) single point in our DFT code, with a search for lower electronic states (108 atoms): 359 s on 16 vCPUs (Intel Xeon).", "ωB97M-V single point in our DFT code, with a search for lower electronic states (108 atoms): 4,330 s on 16 vCPUs (Intel Xeon).", "HSE06-D3(BJ) single point of a molecule in our DFT code, with a search for lower electronic states (5 atoms): 12 s on one H200.", "ωB97M-V single point of a molecule in our DFT code, with a search for lower electronic states (5 atoms): 21 s on one H100."]}